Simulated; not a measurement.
{"formula": "PdB2O4", "space_group": "I-42d", "property": "relaxed structure and formation energy", "method": {"name": "r²SCAN", "program": "dft", "known_error": "On oxides and halides in our tests, it missed measured formation enthalpies by 0.07 eV per atom and volumes by 1% on average. Its competing phases and elements may have used one too. Put on one zero, their energies agreed within 0.13 meV per atom in nine of ten, but about one magnetic run in fifty ended in another state."}, "notes": ["A learned potential took the relaxation's first steps, and DFT finished it. No distortion of lower symmetry was looked for, except any that an order of spins or orbitals brings, so the crystal may be unstable against one.", "The hull is built from a list of measured and predicted phases of these elements, in the same method. Most of those were relaxed by a learned potential and then loosely by DFT, which in a few left the potential's cell as it was.", "In our tests the cohesive energies of 22 transition metals missed by 0.4 eV per atom on average, and a compound carries its elements' errors in proportion.", "A label such as Pd1 counts that element's sites, in the structure's order.", "The formation energy is relative to fcc Pd (ferromagnetic in r²SCAN, unlike the real metal; the moments lower that metal by about 10 meV per Pd atom), α-rhombohedral B and O₂ molecules.", "In our tests on compounds of Rh, Ir, Pd, Pt or Au with oxygen or a halogen, the gap in r²SCAN was typically 30 to 50% narrower than HSE06's, which may itself be too wide."], "values": {"formation_energy_eV_per_atom": -1.994, "energy_above_hull_meV_per_atom": 0, "cohesive_energy_eV_per_atom": 5.97, "band_gap_eV": 1.22, "gap_is_direct": false, "least_direct_gap_eV": 1.3, "density_g_per_cm3": 4.91, "volume_Å3_per_atom": 9.28, "magnetic_order": "none", "dimensions_of_bonding": 3, "is_polar": false, "nearest_neighbours_Å": {"B–O": 1.45, "Pd–O": 1.98}, "neighbours": {"Pd1": "8 O (4 at 2.07 and 4 at 2.88 Å) [PdO₄ square]", "Pd2": "4 O (1 at 1.98, 1 at 2.00 and 2 at 2.04 Å) [PdO₄ square]", "B1 and B2": "4 O at 1.45 to 1.48 Å", "O1, O2 and O3": "2 B at 1.45 to 1.48 Å (118 to 125° apart) and 1 Pd at 1.98 to 2.07 Å", "O4": "2 B at 1.48 Å (116° apart) and 2 Pd at 2.04 and 2.88 Å"}, "shortest_distances_of_other_pairs_Å": {"Pd–B": 2.96, "Pd–Pd": 3.74}, "lowest_mixture_of_other_formulas": [{"formula": "B2O3", "space_group": "P3_121", "share_of_atoms": 0.714, "formation_energy_eV_per_atom": -2.544, "structure_is_from": "the Materials Project"}, {"formula": "PdO", "space_group": "P4_2/mmc", "share_of_atoms": 0.286, "formation_energy_eV_per_atom": -0.586, "structure_is_from": "the Materials Project"}], "energy_above_that_mixture_meV_per_atom": -10}, "measured": ["Measured at an unlisted temperature: a = 11.672 Å and c = 5.698 Å (Depmeier and Schmid, Acta Crystallographica B, 1982; COD 2105405). The relaxed volume is 0.4% larger. In the measured cell, the relaxed fractional coordinates put every atom within 0.02 Å of its measured place.", "Measured: density 4.92 g/cm³ (CuB2O4 type, single crystal, calculated from lattice parameters, X-ray).", "Measured: volume 9.24 Å³/atom (diffraction)."], "structure": {"cell": {"a": 11.685, "c": 5.709}, "sites": [["Pd", "4a", 0, 0, 0], ["Pd", "8d", 0.4196, 0.25, 0.125], ["B", "8d", 0.9992, 0.25, 0.125], ["B", "16e", 0.1483, 0.6846, 0.4465], ["O", "8d", 0.2487, 0.25, 0.125], ["O", "8d", 0.5893, 0.25, 0.125], ["O", "16e", 0.0698, 0.6625, 0.248], ["O", "16e", 0.0736, 0.1872, 0.2913]], "relaxed_in": "r²SCAN", "before_relaxation": {"source": "a measured one from the Crystallography Open Database", "space_group": "I-42d", "cell": {"a": 11.672, "c": 5.698}, "sites": [["Pd", "4a", 0, 0, 0], ["Pd", "8d", 0.4198, 0.25, 0.125], ["B", "8d", 0.9992, 0.25, 0.125], ["B", "16e", 0.149, 0.6843, 0.4479], ["O", "8d", 0.2498, 0.25, 0.125], ["O", "8d", 0.5893, 0.25, 0.125], ["O", "16e", 0.0702, 0.6619, 0.2478], ["O", "16e", 0.0737, 0.1878, 0.2922]]}}, "notes_on_the_results": {"notes": ["Through its 8 O, Pd1 shares edges with 8 B, and corners with 4 Pd. Through its 4 O, Pd2 shares corners with 2 Pd (Pd–O–Pd 145°) and 8 B. Through its 4 O, B1 shares edges with 2 Pd, and corners with 2 Pd and 4 B (B–O–B 116 to 125°). Through its 4 O, B2 shares an edge with 1 Pd, and corners with 3 Pd and 4 B (B–O–B 116 to 125°).", "Learned potentials relaxed some other structures of this formula and put them higher, and DFT didn't calculate them. The nearest is in space group C2/c, and is estimated to lie about 170 meV per atom higher.", "The relaxed crystal is itself among the listed phases, one from the Materials Project, and the Materials Project or the COD lists a sample in its space group.", "No moments survive from a start with parallel spins.", "The band gap is indirect, from a point near k = (0, 0, 0.37) to Γ. The least direct gap lies at a point near k = (0, 0, 0.15). Here k is in the reciprocal axes of the conventional cell."]}, "run_times": {"relaxation_and_ground_state": ["The learned potential PET-MAD, first guess at the structure, which DFT may not use (42 atoms): 13 s on 4 vCPUs (AMD EPYC).", "r²SCAN single point (42 atoms, 24 k-points, spin-polarised): 29 s on 4 vCPUs (AMD EPYC).", "r²SCAN single point (42 atoms, 160 k-points): 19 s on 16 vCPUs (AMD EPYC).", "r²SCAN relaxation (42 atoms, 24 k-points, 4 steps): 10 s on 16 vCPUs (AMD EPYC).", "r²SCAN single point with band energies, 2 runs (42 atoms, 24 k-points): 15 s (bands at 15 k-points) and 23 s (bands at 34 k-points) on 16 vCPUs (AMD EPYC).", "Together these used 21 vCPU-minutes."]}}